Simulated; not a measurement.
{"formula": "Bi2CuMnO6", "space_group": "C2", "property": "band gap and magnetic moments under pressure", "method": {"name": "r²SCAN+U (U = 1.7 eV on Mn), from cells of slightly less and more volume with the shape and atoms relaxed, at 0 K", "program": "dft", "known_error": "In our tests of r²SCAN on nine mostly stiff crystals without moments, the gap's dE/d ln V was on average 1.0 eV from the measured one and its dE/dP 7 meV per GPa, though a soft crystal's error per GPa can be many times that, and those tests say nothing of a magnet's slopes."}, "notes": ["The slopes leave out spin–orbit coupling, which can change them.", "The remaining notes are on the crystal's structure and ground state.", "r²SCAN binds monovalent Cu in oxides too weakly against divalent Cu and the metal, by about 0.1 eV for each Cu atom in our test against measurement. So it makes Cu₂O unstable against CuO and Cu, though the real one is stable.", "r²SCAN+U can choose the wrong magnetic order, or give one to a crystal that really has none."], "caution": "Some of these results are doubtful; see the notes after them.", "structure": {"cell": {"a": 9.785, "b": 5.374, "c": 5.328, "beta": 121.11}, "sites": [["Bi", "4c", 0.2491, 0, 0.7263], ["Cu", "2a", 0, 0.0452, 0], ["Mn", "2b", 0, 0.5547, 0.5], ["O", "4c", 0.0532, 0.3079, 0.2998], ["O", "4c", 0.0569, 0.804, 0.3089], ["O", "4c", 0.218, 0.5826, 0.8008]], "relaxed_in": "r²SCAN+U (U = 1.7 eV on Mn)", "starting_structure": "a calculated one from the Alexandria database"}, "values": {"gap_slope_with_pressure_meV_per_GPa": null, "gap_slope_with_log_volume_eV": null, "least_direct_gap_slope_with_log_volume_eV": null, "log_moment_slope_with_log_volume": 0.25, "hydrostatic_bulk_modulus_GPa": 107}, "ground_state": {"method": "r²SCAN+U", "program": "dft", "energy_above_hull_meV_per_atom": 71, "band_gap_eV": 0.83, "band_gap_with_spin_orbit_eV": 0.82, "magnetic_order": "ferromagnetic", "kind_of_order_is_decided_in_this_method": false}, "notes_on_the_results": {"notes": ["With 2% less and more volume (steps of 0.02 in ln V), and the shape and atoms relaxed, in the same magnetic order, the pressure changes by +2.30 and −1.96 GPa, which is a bulk modulus of 107 GPa. Each 1% of volume changes a by 0.43%, b by 0.24% and c by −0.07%, and the angles too.", "The r²SCAN+U gap changes by −76 meV when squeezed and by +6 meV when stretched. Those make no single slope. The squeezed side alone gives a dE/d ln V of 3.82 eV and the stretched side 0.31, and neither counts as a result.", "The least direct gap changes by −106 meV when squeezed and by +90 meV when stretched. Those make no single slope. The squeezed side alone gives a dE/d ln V of 5.28 eV and the stretched side 4.52, and neither counts as a result.", "The integral of the spin density's size, which is 0.43 μB per atom, changes by −0.48% when squeezed and by +0.50% when stretched, so d ln m/d ln V is 0.25. The net moment doesn't change.", "The remaining notes are on the crystal's structure and ground state.", "The crystal's relaxation began in space group C2/m with 10 atoms in the primitive cell, and didn't keep that symmetry.", "The magnetic order is undecided, since an order that lay near or below parallel spins in rougher runs has no final run on this structure.", "The crystal has moments on Cu, which has no U, and in our tests on such compounds the gap in r²SCAN+U was typically a third of HSE06's."]}, "run_times": {"this_property": ["r²SCAN+U relaxation in a fixed cell, 11 runs (20 atoms, 168 k-points, spin-polarised): from 50 s (1 step) to 3.1 min (6 steps) on 16 vCPUs (AMD EPYC), summing to 24 min.", "r²SCAN+U single point, 2 runs (10 atoms, 7×7×7 k-mesh, spin-polarised): 22 to 28 s each on 16 vCPUs (AMD EPYC).", "r²SCAN+U single point with band energies, 3 runs (10 atoms, 7×7×7 k-mesh, spin-polarised): from 25 s (bands at 129 k-points) to 35 s (bands at 148 k-points) on 16 vCPUs (AMD EPYC), summing to 89 s.", "Together these used 6.9 vCPU-hours."]}}